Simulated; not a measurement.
{"formula": "BaS3O9", "space_group": "P2_1", "property": "dielectric response", "method": {"name": "r²SCAN perturbation theory, at 0 K", "program": "dft", "known_error": "In our tests against measurements, in r²SCAN, electronic permittivities of main-group and closed-shell compounds were typically 4% too high (65 crystals), and static ones under 20 were 4% off (85, mostly measured at room temperature)."}, "notes": ["The indices and the reflectance, at normal incidence, hold well below the gap and above the vibrations, and the polarisability is by Clausius and Mossotti's relation. A single permittivity is a mean over directions, and the single index and the reflectance follow from the mean electronic permittivity. The principal indices are listed lowest first, and the birefringence is their spread.", "Tensors have x along a and y in the plane of a and b, and a Born tensor is that of the atom at its site's listed position, with a row for each direction of the field. An element's sites are numbered in the structure's order.", "The listed frequencies are harmonic, at Γ and transverse, with each degenerate set given once. Stability away from Γ wasn't calculated.", "The static permittivity is for a cell that keeps its shape, so it leaves out any part from a piezoelectric strain.", "The remaining notes are on the crystal's structure and ground state.", "The gap in r²SCAN is typically 20 to 30% too narrow, by our tests."], "caution": "The crystal's structure or ground state is in some doubt; see the notes after the results.", "values": {"static_permittivity": 6.38, "electronic_permittivity": 2.44, "ionic_permittivity": 3.94, "refractive_index": 1.56, "principal_refractive_indices": [1.536, 1.56, 1.591], "birefringence": 0.056, "reflectance_below_the_gap": 0.048, "electronic_polarisability_Å3_per_formula_unit": 15.9, "static_permittivity_tensor": [[7.31, 0, 1.35], [0, 5.57, 0], [1.35, 0, 6.27]], "electronic_permittivity_tensor": [[2.52, 0, 0.04], [0, 2.43, 0], [0.04, 0, 2.37]], "born_charges_e": [{"site": "Ba", "mean": 2.85, "tensor": [[2.94, 0.02, -0.03], [0.31, 2.83, -0.01], [-0.06, 0.06, 2.79]]}, {"site": "S1", "mean": 3.56, "tensor": [[3.6, 0.54, 0.51], [-0.21, 3.45, -0.08], [-0.17, -0.09, 3.64]]}, {"site": "S2", "mean": 3.43, "tensor": [[3.77, 0.22, -0.22], [-0.48, 3.2, 0.35], [0.35, -0.05, 3.33]]}, {"site": "S3", "mean": 1.83, "tensor": [[1.84, -0.36, -0.13], [-0.29, 2.15, 0.12], [0.01, 0.18, 1.49]]}, {"site": "O1", "mean": -1.58, "tensor": [[-2.72, 0.66, 0.11], [0.62, -1.11, 0.05], [0, 0.17, -0.91]]}, {"site": "O2", "mean": -1.31, "tensor": [[-1.06, -0.02, 0.02], [0.09, -0.81, 0], [-0.25, 0.15, -2.06]]}, {"site": "O3", "mean": -1.38, "tensor": [[-1.27, 0.17, -0.16], [0.55, -1.99, 0.09], [-0.06, 0.09, -0.88]]}, {"site": "O4", "mean": -0.74, "tensor": [[-0.48, 0.35, -0.05], [0.06, -1.17, 0.38], [0.07, 0.08, -0.58]]}, {"site": "O5", "mean": -1.41, "tensor": [[-1.74, 0.24, 0.71], [0.22, -0.93, -0.22], [0.8, -0.27, -1.56]]}, {"site": "O6", "mean": -1.45, "tensor": [[-1.29, 0.1, -0.54], [0.16, -0.89, 0.32], [-0.4, 0.43, -2.18]]}, {"site": "O7", "mean": -1.4, "tensor": [[-1.11, 0.42, -0.15], [0.4, -2.1, 0.17], [-0.19, 0.21, -0.97]]}, {"site": "O8", "mean": -1.43, "tensor": [[-1.3, -0.42, -0.48], [-0.21, -1.71, -0.37], [-0.43, -0.31, -1.28]]}, {"site": "O9", "mean": -0.98, "tensor": [[-1.19, 0.15, 0.42], [0.48, -0.9, -0.38], [0.34, -0.12, -0.85]]}], "infrared_active_frequencies_cm-1": [37, 42, 48, 52, 57, 64, 67, 71, 73, 76, 82, 85, 90, 96, 101, 107, 108, 109, 113, 129, 130, 130, 135, 141, 149, 153, 157, 160, 162, 210, 213, 226, 227, 315, 315, 320, 320, 323, 327, 442, 443, 507, 510, 525, 526, 543, 544, 546, 559, 563, 564, 583, 583, 656, 656, 717, 721, 754, 757, 1047, 1047, 1104, 1107, 1154, 1156, 1211, 1219, 1242, 1243, 1268, 1286, 1295, 1308, 1316, 1332], "permittivity_that_each_adds": [0.06, 0.0, 0.29, 0.02, 0.02, 0.06, 0.03, 0.03, 0.06, 0.01, 0.03, 0.02, 0.07, 0.57, 0.06, 0.39, 0.05, 0.11, 0.31, 0.23, 0.03, 0.09, 0.02, 0.02, 0.1, 0.0, 0.31, 0.11, 0.04, 0.05, 0.03, 0.0, 0.09, 0.0, 0.0, 0.0, 0.0, 0.0, 0.0, 0.01, 0.0, 0.01, 0.0, 0.05, 0.0, 0.0, 0.01, 0.02, 0.06, 0.07, 0.01, 0.0, 0.02, 0.0, 0.0, 0.02, 0.08, 0.03, 0.0, 0.01, 0.0, 0.0, 0.0, 0.0, 0.01, 0.02, 0.01, 0.03, 0.03, 0.0, 0.04, 0.01, 0.02, 0.02, 0.0], "other_optical_frequencies_cm-1": [], "highest_polar_longitudinal_frequency_cm-1": 1346}, "structure": {"cell": {"a": 8.088, "b": 7.867, "c": 7.592, "beta": 121.82}, "sites": [["Ba", "2a", 0.2745, 0, 0.3227], ["S", "2a", 0.1066, 0.136, 0.7299], ["S", "2a", 0.2145, 0.5145, 0.2502], ["S", "2a", 0.3748, 0.5221, 0.8743], ["O", "2a", 0.0718, 0.4971, 0.3401], ["O", "2a", 0.0903, 0.5546, 0.0325], ["O", "2a", 0.0181, 0.3013, 0.7036], ["O", "2a", 0.3081, 0.6905, 0.795], ["O", "2a", 0.166, 0.0966, 0.5864], ["O", "2a", 0.2503, 0.0945, 0.944], ["O", "2a", 0.3083, 0.3498, 0.2993], ["O", "2a", 0.3533, 0.6497, 0.3688], ["O", "2a", 0.4278, 0.4149, 0.7565]], "relaxed_in": "r²SCAN", "starting_structure": "a calculated one from the Alexandria database"}, "ground_state": {"method": "r²SCAN", "program": "dft", "energy_above_hull_meV_per_atom": 3, "magnetic_order": "none"}, "notes_on_the_results": {"notes": ["Of the 3.94 that the ions add to the mean permittivity, 0.57 comes from the vibration at 96 cm⁻¹ (kinetic energy 53% O, 29% S and 18% Ba) and 0.39 from that at 107 cm⁻¹ (71% O, 17% Ba and 12% S). The lowest vibration that adds 0.1 or more is at 48 cm⁻¹ (51% O and 42% Ba), and adds 0.29. The polar vibrations' mean frequency, weighted by what each adds and taken over inverse squares, is 100 cm⁻¹. That leaves out those under 48 cm⁻¹, which together add only 0.06.", "The lowest optical vibration's kinetic energy is 47% O, 29% S and 25% Ba, and the highest one's 57% O and 43% S.", "The remaining notes are on the crystal's structure and ground state.", "The crystal's relaxation moved far from the starting structure."]}, "run_times": {"this_property": ["r²SCAN DFPT Γ-point phonons, permittivity and Born charges with their ground state (26 atoms, 3×3×3 k-mesh, further k-points of its own for the field's response): 81 s on 16 vCPUs (AMD EPYC)."]}}